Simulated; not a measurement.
{"formula": "Ba4GaSbO8", "space_group": "Cmmm", "property": "refractive index and optical absorption", "method": {"name": "r²SCAN by independent particles, moved to HSE06's gap, without excitons, local fields, phonons or spin–orbit coupling", "program": "dft", "known_error": "In our tests on 54 crystals with direct gaps over 1.2 eV, it missed the refractive index measured below the gap by 3% on average, while Abbe numbers were about a quarter too high, and absorption near the edge was often only half the measured."}, "notes": ["If p, d or f levels of Sb form a band edge, spin–orbit coupling mixes them, which can brighten a weak or forbidden transition, though not one that parity forbids, and can shrink the spread between polarisations.", "The remaining notes are on the crystal's structure and ground state.", "The gap in r²SCAN is typically 20 to 30% too narrow, by our tests."], "values": {"refractive_index_at_long_wavelengths": 1.95, "electronic_permittivity": 3.82, "refractive_index_at_589_nm": 1.99, "refractive_index_at_589_nm_by_polarisation": {"along a": 1.98, "along b": 2.01, "along c": 1.98}, "birefringence_at_long_wavelengths": 0.028, "birefringence_at_589_nm": 0.031, "abbe_number": 37, "onset_of_direct_absorption_at_1_per_μm_eV": 4.6, "onset_above_band_gap_eV": 0.26, "onset_of_direct_absorption_at_10_per_μm_eV": 5.36, "direct_absorption_at_589_nm_per_μm": 0, "efficiency_of_an_ideal_solar_cell_0.5_μm_thick_by_direct_absorption_percent": 0.0}, "structure": {"cell": {"a": 5.8, "b": 13.136, "c": 5.794}, "sites": [["Ba", "4i", 0, 0.3535, 0], ["Ba", "4j", 0, 0.1435, 0.5], ["Ga", "2a", 0, 0, 0], ["Sb", "2c", 0.5, 0, 0.5], ["O", "4i", 0, 0.1468, 0], ["O", "4j", 0, 0.347, 0.5], ["O", "8o", 0.2566, 0, 0.2563]], "relaxed_in": "r²SCAN", "starting_structure": "a calculated one, made by putting other elements into a structure from the Materials Project or the Crystallography Open Database and relaxing it with the learned potential PET-OMat"}, "ground_state": {"method": "r²SCAN", "program": "dft", "energy_above_hull_meV_per_atom": 0, "magnetic_order": "none"}, "notes_on_the_results": {"notes": ["Every transition is moved up by 0.97 eV, which makes the least direct gap 4.34 eV, as in HSE06. That is also its band gap.", "The transition across r²SCAN's least direct gap, at Γ, is forbidden or nearly so: its Kane energy 2|p|²/m is under 0.01 eV. The first transition at that point whose mean Kane energy is 1 eV or more lies 0.22 eV higher.", "Some polarisation reaches 1 per μm at 4.57 eV, and at 4.77 eV all of them do, a spread of 0.20 eV. By axis, it is first reached at 4.59 eV along a, 4.77 eV along b and 4.57 eV along c.", "Up to 11 eV, the mean ε₂, smoothed, has a peak of 5.6 at 9.7 eV.", "The onsets share the error of HSE06's gap. In our tests on crystals other than halides to which it gave 4 to 6 eV, HSE06 missed 14 measured band gaps by 0.4 eV on average, nearly always too narrow, and 28 edges of absorption by as much, either way."]}, "run_times": {"this_property": ["HSE06 single point with band energies (14 atoms, 36 k-points, bands at 5 k-points): 16 s on 16 vCPUs (AMD EPYC).", "r²SCAN single point with independent-particle optics, 2 runs (14 atoms, 96 k-points): 11 s (1 k-point for the optics, 44 empty bands) and 8.7 min (66 empty bands) on 4 vCPUs (AMD EPYC).", "Together these used 40 vCPU-minutes."]}}